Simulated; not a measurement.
{"formula": "Fr4Ca3Br10", "space_group": "I4/mmm", "property": "refractive index and optical absorption", "method": {"name": "r²SCAN+rVV10 by independent particles, moved to HSE06's gap, without excitons, local fields, phonons or spin–orbit coupling", "program": "dft", "known_error": "In our tests on 54 crystals with direct gaps over 1.2 eV, it missed the refractive index measured below the gap by 3% on average, while Abbe numbers were about a quarter too high, and absorption near the edge was often only half the measured."}, "notes": ["The onsets rest on HSE06's gap, which is too narrow in such halides, and leave out excitons, which lower a real edge and so take back part of that error. In our tests on five, that gap lay from 1.5 eV under the measured edge of absorption to 0.3 above it.", "The remaining notes are on the crystal's structure and ground state.", "Nearly all the compounds of Fr from which the hull is built are copies of like elements' compounds, so a missing competing phase is likelier than usual.", "The gap of a halide in r²SCAN+rVV10 is typically 25 to 35% too narrow, by our tests."], "caution": "Some of these results are doubtful; see the notes after them.", "values": {"refractive_index_at_long_wavelengths": 1.74, "electronic_permittivity": 3.02, "refractive_index_at_589_nm": 1.77, "birefringence_at_long_wavelengths": 0.004, "birefringence_at_589_nm": 0.004, "abbe_number": 36, "onset_of_direct_absorption_at_1_per_μm_eV": 5.59, "onset_above_band_gap_eV": 0.19, "onset_of_direct_absorption_at_10_per_μm_eV": 6.26, "direct_absorption_at_589_nm_per_μm": 0, "efficiency_of_an_ideal_solar_cell_0.5_μm_thick_by_direct_absorption_percent": 0.0}, "structure": {"cell": {"a": 5.663, "c": 40.749}, "sites": [["Fr", "4e", 0, 0, 0.2993], ["Fr", "4e", 0, 0, 0.4317], ["Ca", "2a", 0, 0, 0], ["Ca", "4e", 0, 0, 0.1403], ["Br", "4c", 0, 0.5, 0], ["Br", "4e", 0, 0, 0.0698], ["Br", "4e", 0, 0, 0.21], ["Br", "8g", 0, 0.5, 0.1373]], "relaxed_in": "r²SCAN+rVV10", "starting_structure": "a guess, made by putting other elements into another crystal's structure, with its cell estimated from like compounds, by learned potentials and a fit to DFT's volumes"}, "ground_state": {"method": "r²SCAN+rVV10", "program": "dft", "energy_above_hull_meV_per_atom": 2, "magnetic_order": "none"}, "notes_on_the_results": {"notes": ["Every transition is moved up by 0.59 eV, which makes the least direct gap 5.56 eV, as in HSE06. The band gap in HSE06 is 5.39 eV, and without phonons nothing is absorbed between the two.", "The transition across r²SCAN+rVV10's least direct gap, at Γ, is allowed: its Kane energy 2|p|²/m is 6.88 eV, as a mean over polarisations (6.7 across c and 7.3 along c). That is summed over the 3 transitions within about 0.03 eV of the lowest.", "The polarisations' onsets lie close together: their spread, from where one reaches 1 per μm to where all do, is 0.02 eV.", "Up to 13 eV, the mean ε₂, smoothed by 0.1 eV, has peaks of 4.2 at 7.3 eV and 4.8 at 9.1 eV.", "Spin–orbit coupling, which is left out, narrows the least direct gap by 0.22 eV, and may move the onsets by as much."]}, "run_times": {"this_property": ["HSE06 single point with band energies (17 atoms, 9 k-points, bands at 4 k-points): 24 s on 32 vCPUs (Intel Xeon).", "r²SCAN+rVV10 single point with independent-particle optics, 2 runs (17 atoms, 25 k-points): 1.8 min (1 k-point for the optics, 73 empty bands) and 14 min (125 empty bands, k·p interpolation between the k-points) on 4 vCPUs (Intel Xeon).", "Together these used 75 vCPU-minutes."]}}